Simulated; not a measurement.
{"step": "NH* + O* → OH* + N*", "face": "Ru(10-15)", "about": "Part of a network of reactions for the thermal atomic layer deposition of Ru on itself. The slab was cut from the crystal at rev-vdW-DF2's lattice (a = 2.711, c = 4.276 Å), and is 7.2 Å thick, with its lowest 50% of atoms held. It has narrow (0001) terraces, between steps of both close-packed sorts. In rev-vdW-DF2's tests of this slab with Cl, CO and an adatom, a finer k-mesh than the energies' moved an energy of adsorption by up to 0.01 eV (0.6%), a wider cell (where the site was the same) by 0.01 eV (0.6%), and more held layers by 0.13 eV (7.0%), where the percentages are of those energies' mean size.", "method": "Plane-wave PAW DFT in our DFT code. rev-vdW-DF2 made the structures and vibrations, from starts that learned potentials proposed, and r²SCAN+rVV10, optB88-vdW and RPBE are single points on those structures. optB88-vdW is close kin to rev-vdW-DF2, so their agreement shows little, and RPBE has no dispersion, so it binds large fragments too weakly. A star marks what is adsorbed. Each fragment is alone in its cell on a clean face, where a film that grows is crowded and rough. Energies are electronic, with no zero-point energy unless they say so. The slab is Ru80, with its lowest 40 atoms held, in a cell of 1.35 nm² by 22.5 Å, with a dipole correction. Its k-mesh is 2×2 shifted for structures and 3×3 for energies, which are extrapolated from a Gaussian smearing of 0.2 eV. Each energy had a search for lower electronic states. rev-vdW-DF2's also tested for a magnet, and the other methods have spin only where it found one. Wavenumbers are with the slab held still, so by the reduced mass the stretch of a bond to one of its atoms is too low, by up to about half where that atom is much the lighter. Reactants and products are each at their lowest found, and apart, from runs that aren't among those timed here. Atoms count as bonded within 1.22 times the sum of their covalent radii plus 0.1 Å, and hollows of different stacking aren't told apart.", "search": "The learned potential PET-MAD began 18 scans and 40 guesses with the bonds half made, and refined the lowest, which it also tried at 24 other places. Another learned potential climbed from 32 copies of the lowest tops. DFT tried 2 of the lowest paths, and a lower one may exist. Moves between sites and conformers are taken to be faster than the step. One calculator jumped between all these structures, which is the likely cause of any warning on its trajectory's energy.", "known_errors": ["Against 15 barriers of small molecules on Ru, Rh, Ir and NiAl, derived from measurements (three are those of functionals that match molecular beams, one of them RPBE), the mean absolute error was 0.41 eV (46% of the mean size) in rev-vdW-DF2, 0.50 (55%) in r²SCAN+rVV10, 0.35 (39%) in optB88-vdW and 0.16 (18%) in RPBE. On average rev-vdW-DF2 put the 7 from the gas 0.56 eV (77%) too low, the 5 splittings on the surface 0.29 eV (31%) too low and the 3 recombinations 0.28 eV (22%) too high. In rev-vdW-DF2, 29 differences between them of over 0.2 eV (0.87 on average) were 58% off, and 86% had the right sign. So rev-vdW-DF2 missed our pass mark (0.2 eV and 25%, with differences under 50% off and 85% right in sign). RPBE met it. Trends between faces are barely tested. No measured case had a halogen, a precursor or a large ligand, or was on Mo or a silicide.", "A random 162 steps were searched again on PET-MAD alone, about three times as hard and from another seed. In rev-vdW-DF2 its top was over 0.1 eV lower (about 14% of a typical barrier) in 24, and that much higher in 11. Only 10 of the lower ones were converged saddles that lead to the products, and those were at most 0.5 eV lower.", "As a test of the program alone, VASP made r²SCAN+rVV10 single points on the same structures for 1099 steps of smaller fragments without spin. Its barriers differed from our DFT code's by a mean 0.004 eV (0.6% of their mean size), and by at most 0.03."], "outcome": "The top is a saddle that was converged on DFT's forces, with a negative curvature along its mode. DFT relaxations from its two sides gave the structures before and after it. Those could stop at 0.05 eV/Å, so either may be a shelf and no true minimum.", "top_above_the_reactants_eV": {"rev-vdW-DF2": 0.71, "r²SCAN+rVV10": 0.69, "optB88-vdW": 0.74, "RPBE": 0.88, "range": "0.19 eV, 25% of their mean size (0.05 eV without RPBE)"}, "reaction_energy_eV": {"rev-vdW-DF2": 0.15, "r²SCAN+rVV10": 0.09, "optB88-vdW": 0.11, "RPBE": 0.09, "range": "0.06 eV, 55% of their mean size (0.06 eV without RPBE)", "signs": "agree"}, "rates": {"about": "By transition-state theory, at kT/h over the highest in free energy of the top and the two sides, with no tunnelling, diffusion or count of equivalent paths. Where two fragments meet, a constant is per site, and is to be multiplied by both coverages. The adsorbate's atoms vibrate harmonically on a rigid slab, with imaginary modes and those under 50 cm⁻¹ raised to that, which understates the entropy of what is loosely bound.", "°C": [200, 300, 400], "forward": {"rev-vdW-DF2_zero_point_change_to_the_top_eV": -0.11, "rev-vdW-DF2_prefactor_over_the_top_at_300_°C_per_s": "4.6e+12", "log10_rate_constant_per_s": {"rev-vdW-DF2": [6.2, 7.4, 8.2], "r²SCAN+rVV10": [6.4, 7.5, 8.3], "optB88-vdW": [5.9, 7.1, 8.0], "RPBE": [4.5, 5.9, 6.9], "range": [1.9, 1.6, 1.4], "range_without_RPBE": [0.5, 0.4, 0.3]}}, "backward": {"rev-vdW-DF2_zero_point_change_to_the_top_eV": -0.11, "rev-vdW-DF2_prefactor_over_the_top_at_300_°C_per_s": "2.0e+12", "log10_rate_constant_per_s": {"rev-vdW-DF2": [7.5, 8.3, 8.9], "r²SCAN+rVV10": [7.0, 7.9, 8.6], "optB88-vdW": [6.8, 7.7, 8.4], "RPBE": [5.1, 6.4, 7.3], "range": [2.4, 1.9, 1.6], "range_without_RPBE": [0.7, 0.6, 0.5]}}}, "in_rev-vdW-DF2": {"apart": {"NH*": "N to 3 Ru", "O*": "O to 2 Ru", "N*": "N to 3 Ru", "OH*": "O to 2 Ru"}, "along_the_path": {"before": {"eV_against_the_top_on_the_structures_mesh": -0.33, "parting_N1–H2_Å": 1.03, "forming_H2–O3_Å": 2.22, "bonded": "N to 3 Ru; O to 2 Ru"}, "top": {"eV_against_the_top_on_the_structures_mesh": 0.0, "parting_N1–H2_Å": 1.24, "forming_H2–O3_Å": 1.25, "bonded": "N to 3 Ru; O to 2 Ru"}, "after": {"eV_against_the_top_on_the_structures_mesh": -0.29, "parting_N1–H2_Å": 2.13, "forming_H2–O3_Å": 0.98, "bonded": "N to 3 Ru; O to 2 Ru"}}, "at_the_top": {"bonds_to_the_slab_Å": {"N1–Ru(s)": [1.92, 2.0, 2.0], "O3–Ru(s)": [2.01, 2.01]}, "own_bonds_Å": {"N1–H2": 1.24, "H2–O3": 1.25}, "bader_charge_e": -1.39, "bader_charges_e": {"N1": -0.99, "H2": 0.54, "O3": -0.93}, "work_function_eV": {"clean": 4.87, "with_it": 5.02}, "d_band_centre_of_the_bonded_atoms_when_clean_eV": -1.45, "largest_move_of_a_slab_atom_Å": 0.15, "wavenumbers_cm-1": "1247i 278 342 421 484 536 737 1136 1372", "structure_Å": "N1 0.00 0.00 -0.13; H2 0.83 0.09 0.79; O3 2.01 0.22 1.17; Ru(s) 0.35 1.45 -1.46; Ru(s) 0.65 -1.34 -1.46; Ru(s) -1.84 -0.20 -0.65; Ru(s) 2.68 1.63 -0.09; Ru(s) 2.97 -1.02 -0.09"}}, "run_times": ["a search for a fragment's poses with the learned potential PET-MAD (82 atoms): 79 s on 16 vCPUs (AMD EPYC).", "a search for a step's saddles with the learned potential PET-MAD (83 atoms): 1,322 s on 16 vCPUs (Intel Xeon).", "rev-vdW-DF2 search for a saddle and its ends in our DFT code, with the learned potential PET-MAD choosing the steps (83 atoms): 556 s on 16 vCPUs (AMD EPYC).", "rev-vdW-DF2 relaxation of a slab in our DFT code (80 atoms): 45 s on 16 vCPUs (AMD EPYC).", "rev-vdW-DF2 single point on a slab in our DFT code, with a search for lower electronic states, 3 runs (80 to 83 atoms): 29 to 766 s each on 16 vCPUs (AMD EPYC).", "r²SCAN+rVV10 single point on a slab in our DFT code, with a search for lower electronic states, 2 runs (80 to 83 atoms): 156 to 212 s each on 16 vCPUs (AMD EPYC).", "optB88-vdW single point on a slab in our DFT code, with a search for lower electronic states, 2 runs (80 to 83 atoms): 54 to 58 s each on 16 vCPUs (AMD EPYC).", "RPBE single point on a slab in our DFT code, with a search for lower electronic states, 2 runs (80 to 83 atoms): 37 to 130 s each on 16 vCPUs (AMD EPYC, Intel Xeon).", "searches for saddles and their ends with a learned potential, and not DFT (83 atoms): 29 s on one shared H100.", "rev-vdW-DF2 force constants of an adsorbate by finite differences in our DFT code (83 atoms): 468 s on 16 vCPUs (AMD EPYC)."]}